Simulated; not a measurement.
{"formula": "TaV2Sb", "space_group": "Ama2", "property": "plasma frequency and Fermi velocity", "method": {"name": "r²SCAN", "program": "The DFT code and BoltzTraP2 26.3.1", "known_error": "In our tests on 28 metals, its plasma frequencies missed the measured ones by 13% in the median and were mostly too high, most of all in the magnets Fe and FeSn, at 1.7 and 2.6 times the measured."}, "notes": ["BoltzTraP2 interpolated the bands from 9141 irreducible k-points. The sums over the Fermi surface are at 300 K, without spin–orbit coupling. The plasma frequency is Drude's, unscreened. All electrons are taken to have one mean free path λ, which isn't calculated. Correlations that make electrons heavier are left out.", "These are the figures of the magnetic order that is given, and can change much with that order."], "caution": "The crystal's structure or ground state is in some doubt; see the notes after the results.", "values": {"plasma_frequency_eV": 1.75, "rms_fermi_velocity_1e5_m_per_s": 2.2, "resistivity_times_mean_free_path_1e-16_ohm_m2": 37.9, "lowest_plasma_frequency_eV": 1.69, "highest_plasma_frequency_eV": 1.83, "resistivity_times_mean_free_path_along_best_axis_1e-16_ohm_m2": 35.2, "resistivity_times_mean_free_path_along_worst_axis_1e-16_ohm_m2": 40.0}, "structure": {"cell": {"a": 5.017, "b": 7.118, "c": 7.189}, "sites": [["Ta", "4b", 0.25, 0.1227, 0], ["V", "4a", 0, 0, 0.3627], ["V", "4b", 0.25, 0.3694, 0.2542], ["Sb", "4b", 0.25, 0.2354, 0.6214]], "relaxed_in": "r²SCAN", "starting_structure": "a calculated one from the Open Quantum Materials Database"}, "ground_state": {"method": "r²SCAN", "program": "dft", "energy_above_hull_meV_per_atom": 35, "magnetic_order": "antiferromagnetic", "kind_of_order_is_decided_in_this_method": false}, "notes_on_the_results": {"notes": ["The plasma frequency is 1.83 eV along b, 1.72 along c and 1.69 along a, with a root mean square of 1.75. On their own k-mesh, these sums have 0.39 states per eV and atom at the Fermi level.", "The resistivity times λ is 35.2 × 10⁻¹⁶ Ω m² along b, 38.7 along a and 40.0 along c, with a harmonic mean of 37.9.", "The remaining notes are on the crystal's structure and ground state.", "The magnetic order is undecided, since the lowest states are too close to rank with confidence. DFT often gives a metal weak moments that the real one lacks, so this one's may not be real."]}, "run_times": {"this_property": ["r²SCAN single point with band energies, 22 runs (8 atoms, 700 k-points, spin-polarised): from 39 s (bands at 171 k-points) to 76 s (bands at 914 k-points) on 16 vCPUs (AMD EPYC), summing to 21 min.", "BoltzTraP2, band interpolation and Boltzmann transport, 3 runs (8 atoms, 18 bands): from 5 s (171 irreducible k-points) to 10 s (1,117 irreducible k-points) on 4 vCPUs (AMD EPYC), summing to 20 s.", "BoltzTraP2, band interpolation and Boltzmann transport, 2 runs (8 atoms, 18 bands): 41 s (3,173 irreducible k-points) and 5.6 min (9,141 irreducible k-points) on 32 vCPUs (AMD EPYC).", "Together these used 9.1 vCPU-hours."]}}